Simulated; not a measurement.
{"film": "amorphous Ga–Zn oxide (Ga:Zn = 1:5)", "defect": "one added H", "method": "Plane-wave PAW DFT in VASP 6.6.1, with the potentials In_d, Ga_d_GW, Zn, O and H, at 450 eV, in a periodic amorphous cell of about 72 metal atoms, made self-consistent at the one k-point (¼, ¼, ¼). Each run begins with a rough one in PBEsol, which in a charged cell gives a BRMIX warning, as it starts from neutral atoms. Every run is a single point at a structure that r²SCAN relaxed in our DFT code, in a cell that a learned potential had quenched. A defect's structure is a minimum from a search about one site. It needn't be the lowest there, nor its charge the stable one. The cell has one defect for about 100 O, and a uniform background cancels any charge. Its O are matched to the perfect film's by the least movement, which also names any vacant site, and a distance from the defect is from the nearest of that site and its H. The O K edge is the absorption of X-rays by one O's 1s electron, in the dipole approximation, as the mean of three polarisations. The cell is made self-consistent, without spin, with a whole 1s electron or half of one taken from that O and from the cell, in the meta-GGA r²SCAN or LAK. With that density held, the empty levels are found at four special k-points. A line's energy is its level, plus the cost in total energy of the whole hole in the same functional, plus one constant for each method, which puts crystalline ZnO's highest peak at 537.6 eV, the median of seven published spectra, which span 1.1 eV. Lines are Gaussians, 1 eV wide at half height, and there are no vibrations or excitations of a second electron. Everything is for 528 to 548 eV. The edge is where the cross-section first reaches 0.25 Mb, the mean energy is weighted by it, and a peak is a maximum that stands out by 3% of the highest. An initial-state shift is the depth of r²SCAN's 1s level with no hole, less the mean in the perfect cell. For that, the levels of the half of the atoms that lie furthest from the defect are aligned with the perfect cell's. The O is the hydroxyl's, or at a vacancy the one within 4 Å whose level the vacancy changes most, up or down. It's compared with the O at the same site of the perfect film. A film's spectrum would be the mean over all its O. The initial-state shifts aren't corrected for the charged defect's periodic images or background. In, Ga and Zn count as bonded to O within 2.65, 2.35 and 2.5 Å, and to H within 2.45, 2.2 and 2.25, and H to O within 1.3.", "film's_making": "The film is modelled by 7 cubic, periodic and stoichiometric cells of 150 atoms, with no surface and no hydrogen of their own. A learned potential cooled each from a melt, at 30 K/ps from 1,900 to 700 K, at no pressure. Most compositions were cooled more slowly, but those like this one then tend to crystallise. 1 more of this film's cells was dropped for beginning to crystallise. r²SCAN relaxed the cells to zero pressure, though a cube keeps a shear stress of about 1 GPa, and aged them: it put a vacancy (neutral, and +2) or a proton at each O, or a hydride beside each metal atom, relaxed, undid that and relaxed again, and kept any form that was over 0.04 eV lower with no O–O or metal–metal bond. A wider search can still find lower ones. A sputtered or ALD film isn't made so, and its structure may differ.", "known_errors": "At three sites in r²SCAN with a whole hole, a 3×3×3 mesh in place of the four k-points changed the cross-section by 1% on average, and moved the edge and peaks by at most 0.1 eV, though a faint peak can come or go. No larger cell was tried, and no second code has repeated a spectrum.", "lab_check": "Six measured peaks of crystalline β-Ga₂O₃, In₂O₃ and Mg(OH)₂ were compared with our nearest ones. On the scale that we had fixed beforehand, from the highest peaks of ZnO and MgO, r²SCAN's with a whole hole were 1.0 eV off on average, or 30% of the peaks' spacing, which misses our bar of 15%. That matched different peaks of MgO, so after seeing the spectra we set the scale here on ZnO alone. On it the miss is 0.5 eV (15%) with a whole hole in either functional, which is no fresh test. Half a hole does as well on the oxides, but gives no separate first peak in the hydroxide. The heights weren't checked, and we found no measured spectrum of a film like these or of a defect.", "series": "O K edges: added H atoms in amorphous Ga–Zn oxide (Ga:Zn = 1:5)", "cell": {"name": "cell 4, site 143", "atoms_with_no_defect": "Ga12 Zn60 O78", "side_Å": 12.46, "film's_density_g/cm³": 5.27}, "charge": "+1", "hydrogen_is": "a hydroxyl", "atoms_within_4_Å_of_the_defect_or_described_below,_by_their_numbers_in_this_cell,_xyz_in_Å": "H 150: 0.00 0.00 0.00; O 134: 0.22 -0.86 0.39; O 138: -0.79 1.99 0.50; Zn 27: 0.58 1.97 -0.98; Zn 62: -1.51 -1.30 1.45; Zn 19: 1.89 -0.67 1.51; Zn 66: 0.69 -2.29 -0.96; O 136: -0.33 1.10 -2.44; Zn 58: -0.10 1.54 2.27; O 88: 2.35 1.35 -0.61; O 143: -2.83 -0.84 0.18; Zn 45: -2.63 1.22 0.61; O 105: -1.31 0.13 2.84; O 120: 1.83 1.07 2.32; O 137: -0.96 -2.35 -1.91; Zn 36: -0.56 -0.77 -3.14; Zn 41: 3.26 -0.34 -1.23; Zn 53: -2.73 -1.60 -1.64; O 82: 2.43 -2.00 -1.83; Zn 44: -2.29 1.41 -2.46; O 101: 3.52 -1.13 0.55; O 99: -0.91 -2.64 2.61; O 80: 1.36 -3.58 0.32; Zn 71: 3.29 1.73 1.18; O 104: 1.79 -1.99 2.89", "O": "atom 134", "is": "a hydroxyl's O", "neighbours_(and_how_many_O_each_metal_has)": "Zn at 2.01 Å (4 O), Zn at 2.03 Å (4 O), Zn at 2.07 Å (4 O); H at 0.968 Å", "from_the_defect_Å": 0.97, "in_the_perfect_film": "Zn at 1.95 Å (4 O), Zn at 1.95 Å (4 O), Zn at 1.96 Å (4 O), Zn at 2.05 Å (4 O)", "moved_from_there_Å": 0.22, "initial-state_shift_in_r²SCAN_eV": 1.09, "of_which_the_change_from_the_perfect_film_eV": 1.35, "absorption_in_the_perfect_film": {"cross-section_in_Mb_at_every_0.5_eV_from_528_eV": {"r²SCAN, whole hole": "0.00 0.00 0.00 0.00 0.00 0.01 0.02 0.07 0.17 0.29 0.43 0.63 0.81 0.83 0.85 0.98 1.12 1.14 0.98 0.96 1.07 1.06 0.88 0.69 0.56 0.45 0.36 0.33 0.34 0.35 0.32 0.30 0.31 0.32 0.33 0.31 0.30 0.28 0.28 0.29 0.31", "r²SCAN, half a hole": "0.00 0.00 0.00 0.00 0.01 0.03 0.07 0.13 0.21 0.29 0.42 0.59 0.67 0.68 0.77 0.93 1.12 1.15 1.07 1.17 1.37 1.40 1.22 1.02 0.82 0.63 0.51 0.49 0.49 0.45 0.41 0.40 0.39 0.40 0.39 0.36 0.34 0.33 0.33 0.34 0.33", "LAK, whole hole": "0.00 0.00 0.00 0.00 0.00 0.01 0.03 0.09 0.18 0.29 0.43 0.62 0.76 0.78 0.86 1.01 1.11 1.08 0.94 0.95 1.05 1.03 0.84 0.65 0.53 0.43 0.35 0.32 0.33 0.34 0.31 0.29 0.30 0.30 0.31 0.30 0.29 0.28 0.28 0.29 0.30"}, "peaks_in_eV_(and_Mb)": {"r²SCAN, whole hole": "536.3 (1.16), 538.2 (1.09)", "r²SCAN, half a hole": "536.3 (1.16), 538.3 (1.42)", "LAK, whole hole": "536.1 (1.12), 538.2 (1.06)"}, "edge_eV": {"r²SCAN, whole hole": 532.34, "r²SCAN, half a hole": 532.3, "LAK, whole hole": 532.32}, "mean_energy_eV": {"r²SCAN, whole hole": 538.47, "r²SCAN, half a hole": 538.81, "LAK, whole hole": 538.42}}, "absorption_with_the_defect": {"cross-section_in_Mb_at_every_0.5_eV_from_528_eV": {"r²SCAN, whole hole": "0.00 0.00 0.00 0.00 0.00 0.00 0.00 0.00 0.00 0.03 0.08 0.17 0.32 0.53 0.78 1.08 1.31 1.24 1.12 1.17 1.16 1.03 0.91 0.93 0.93 0.81 0.64 0.52 0.45 0.38 0.35 0.36 0.39 0.39 0.37 0.39 0.42 0.42 0.41 0.41 0.42", "r²SCAN, half a hole": "0.00 0.00 0.00 0.00 0.00 0.00 0.00 0.00 0.01 0.03 0.07 0.13 0.21 0.30 0.46 0.68 0.86 0.95 1.08 1.21 1.29 1.26 1.25 1.27 1.25 1.14 0.96 0.78 0.62 0.50 0.47 0.49 0.49 0.47 0.48 0.50 0.50 0.49 0.48 0.48 0.53", "LAK, whole hole": "0.00 0.00 0.00 0.00 0.00 0.00 0.00 0.00 0.00 0.03 0.09 0.19 0.34 0.54 0.77 1.02 1.25 1.26 1.12 1.15 1.14 1.02 0.88 0.87 0.89 0.82 0.66 0.53 0.46 0.39 0.35 0.34 0.37 0.37 0.36 0.36 0.39 0.41 0.40 0.39 0.40"}, "peaks_in_eV_(and_Mb)": {"r²SCAN, whole hole": "536.1 (1.32), 537.7 (1.18), 539.7 (0.94)", "r²SCAN, half a hole": "538.0 (1.30)", "LAK, whole hole": "536.2 (1.29), 537.7 (1.16)"}, "edge_eV": {"r²SCAN, whole hole": 533.8, "r²SCAN, half a hole": 534.23, "LAK, whole hole": 533.71}, "mean_energy_eV": {"r²SCAN, whole hole": 539.48, "r²SCAN, half a hole": 540.17, "LAK, whole hole": 539.43}}, "change_from_the_perfect_film_eV": {"edge": {"r²SCAN, whole hole": 1.46, "r²SCAN, half a hole": 1.94, "LAK, whole hole": 1.39}, "mean energy": {"r²SCAN, whole hole": 1.01, "r²SCAN, half a hole": 1.35, "LAK, whole hole": 1.01}}, "run_times": ["r²SCAN ground state, with core levels and field gradients, in VASP, 2 runs (150 to 151 atoms): 375 to 489 s each on 16 vCPUs (AMD EPYC, Intel Xeon).", "r²SCAN single point with a core hole, and its absorption at that density, in VASP, 2 runs (150 to 151 atoms): 2,405 to 2,802 s each on 16 vCPUs (Intel Xeon).", "r²SCAN single point with half a core hole, and its absorption at that density, in VASP, 2 runs (150 to 151 atoms): 1,434 to 2,101 s each on 16 vCPUs (AMD EPYC, Intel Xeon).", "LAK single point with a core hole, and its absorption at that density, in VASP, 2 runs (150 to 151 atoms): 1,221 to 2,430 s each on 16 vCPUs (AMD EPYC, Intel Xeon).", "LAK ground state, with core levels and field gradients, in VASP, 2 runs (150 to 151 atoms): 460 to 1,594 s each on 16 vCPUs (AMD EPYC, Intel Xeon)."]}